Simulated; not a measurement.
{"material": "Sn on 4H-SiC(0001)", "family": "contacts to silicon carbide", "design": {"semiconductor": "4H-SiC", "face": "(0001)", "contact": "Sn"}, "name": "Sn on 4H-SiC(0001)", "semiconductor": "4H-SiC", "semiconductor_face": "(0001)", "contact": "Sn", "contact_structure": "white tin", "contact_space_group": "I4_1/amd", "spin": "none, so any magnetic order is left out", "terminating_element": null, "segregated_element": null, "method": "Periodic cells of alternating semiconductor and contact, each with two interfaces and its own orientation of the contact, which takes the strain. The learned potential PET-MAD chose each cell's endings and arrangement. Our DFT code then relaxed all but the semiconductor's middle in r²SCAN (PAW, 480 eV). A barrier joins r²SCAN's Fermi level to the bulk's HSE06 band edges through the electrostatic potential in that middle, with spin–orbit coupling in the valence edge. It is the named face's, and the interface energy is the mean of that face's and the opposite one's. The interface energy is against the bulk semiconductor and the strained contact, whose strain energy is the learned potential's, at the chemical potentials given, which are in the middle of any range that is left free, and against the pure element for any added atoms. That with no reservoir has each cell at the potentials that favour it least, of those that the two crystals allow. A relaxation has settled once its forces are under 0.12 eV/Å and the next step promises under 0.03 eV, or once they are under 0.35 eV/Å and two steps have gained under 0.03 eV.", "check_against_measurements": {"summary": "This method failed its comparison with measurements on such contacts. Against 8 published barriers of cleanly laid or reacted contacts on bare 6H-SiC, it was 0.39 eV off (root mean square), and 0.18 eV too high on average. Seven more, on oxygen-covered 3C-SiC, were 0.71 eV too low. Over all 15, the difference between two contacts was 0.51 eV off, which is worse than the 0.41 eV of predicting none, and had the right sign in only 12 of 23 pairs that differ by 0.2 eV or more. Most compounds, and interface energies, are unchecked. The calculated gaps are 0.11 to 0.14 eV under the measured ones in Hara's thesis (Kyoto University). So these values are this method's, and aren't known to be a real contact's.", "properties": {}}, "notes": ["on this polar face the barrier is rough, as the potential's slope in the semiconductor's middle is followed in a straight line to the face", "every interface is clean and at 0 K; the search lets the outer 3 to 4 Å of each crystal mix, which for a reactive metal can take up most or all of the contact, as that may be only 11 Å thick", "the search is short and can miss the lowest arrangement, and the barriers have no image lowering or band bending", "the k-mesh is shifted to leave out the zone's centre, so states at a band's very edge aren't sampled; a negative barrier means that the Fermi level lies in the band, and its size is rough", "VASP supplied the band edges' small steps from the k-mesh to the true extrema, and the spin–orbit shift", "the search could add or remove outer atoms, so the element that meets the contact needn't be the one that usually ends this face"], "electron_barrier_eV": 1.18, "hole_barrier_eV": 1.96, "hse06_band_gap_eV": 3.14, "interface_energy_J_per_m2": 1.66, "interface_energy_with_no_reservoir_J_per_m2": 1.68, "values_are": "means over the cells", "cells_without_a_result": 0, "barrier_standard_error_eV": 0.19, "barrier_standard_error_is": "from the 0.27 eV by which such a contact's cells usually scatter", "chemical_potentials_against_the_elements_eV": {"Si": -0.36, "C": -0.36, "Sn": 0.0}, "cells": [{"contact_face": "(101)", "contact_strains_percent": [6.2, 4.5], "area_angstrom2": 65.5, "formula": "C72Si73Sn38", "electron_barrier_eV": 1.21, "hole_barrier_eV": 1.92, "interface_energy_J_per_m2": 1.61, "rough_electron_barrier_at_the_opposite_face_eV": 2.07, "k_mesh": [4, 4, 1], "largest_force_eV_per_angstrom": 0.078, "relaxation_settled": true, "thickest_mixed_layer_angstrom": 0.0, "contact_atoms": 38, "contact_atoms_over_3.6_angstrom_from_the_semiconductors": 23, "structure_from_the_learned_potential": {"lattice_angstrom": [[-6.152, 0.0, 0.0], [3.076, -10.655, 0.0], [0.288, -0.457, 39.57]], "species": ["Sn", "Sn", "Sn", "Sn", "Sn", "Sn", "Sn", "Sn", "Sn", "Sn", "Sn", "Sn", "Sn", "Si", "C", "C", "C", "C", "C", "C", "C", "C", "Si", "Si", "Si", "Si", "Si", "Si", "Si", "Si", "C", "C", "C", "C", "C", "C", "C", "C", "Si", "Si", "Si", "Si", "Si", "Si", "Si", "Si", "C", "C", "C", "C", "C", "C", "C", "C", "Si", "Si", "Si", "Si", "Si", "Si", "Si", "Si", "C", "C", "C", "C", "C", "C", "C", "C", "Si", "Si", "Si", "Si", "Si", "Si", "Si", "Si", "C", "C", "C", "C", "C", "C", "C", "C", "Si", "Si", "Si", "Si", "Si", "Si", "Si", "Si", "C", "C", "C", "C", "C", "C", "C", "C", "Si", "Si", "Si", "Si", "Si", "Si", "Si", "Si", "C", "C", "C", "C", "C", "C", "C", "C", "Si", "Si", "Si", "Si", "Si", "Si", "Si", "Si", "C", "C", "C", "C", "C", "C", "C", "C", "Si", "Si", "Si", "Si", "Si", "Si", "Si", "Si", "C", "C", "C", "C", "C", "C", "C", "C", "Si", "Si", "Si", "Si", "Si", "Si", "Si", "Si", "Sn", "Sn", "Sn", "Sn", "Sn", "Sn", "Sn", "Sn", "Sn", "Sn", "Sn", "Sn", "Sn", "Sn", "Sn", "Sn", "Sn", "Sn", "Sn", "Sn", "Sn", "Sn", "Sn", "Sn", "Sn"], "cartesian_positions_angstrom": [[-3.642, -2.927, -15.829], [-0.586, -2.487, -15.618], [-0.348, -6.392, -15.745], [-0.322, -9.496, -15.646], [-3.396, -10.067, -15.872], [-3.43, -5.954, -15.667], [-0.026, -5.244, -12.631], [-3.009, -5.217, -12.609], [-0.037, -0.09, -12.623], [-3.026, -0.118, -12.636], [1.529, -7.965, -12.616], [-1.557, -8.024, -12.613], [-4.626, -2.668, -12.599], [-1.538, -2.673, -12.297], [-1.537, -2.667, -10.4], [1.536, -7.993, -10.37], [-1.541, -7.998, -10.366], [-0.004, -5.326, -10.373], [-3.076, -5.325, -10.366], [-3.079, -0.009, -10.376], [-6.156, -0.008, -10.368], [-4.614, -2.666, -10.354], [1.535, -6.218, -9.794], [-1.539, -6.22, -9.791], [-3.079, -8.884, -9.788], [-0.001, -8.883, -9.793], [-4.617, -0.89, -9.782], [-1.54, -0.882, -9.78], [0.006, -3.559, -9.775], [-3.083, -3.556, -9.773], [1.537, -6.216, -7.88], [-1.539, -6.218, -7.879], [-0.001, -8.884, -7.879], [-3.078, -8.882, -7.876], [-1.54, -0.894, -7.876], [-3.074, -3.552, -7.872], [-4.615, -0.89, -7.874], [-0.004, -3.552, -7.873], [-3.077, -7.106, -7.253], [0.0, -7.107, -7.254], [-1.539, -9.768, -7.25], [1.537, -9.769, -7.252], [-4.614, -4.444, -7.25], [-1.538, -4.446, -7.248], [0.0, -1.776, -7.247], [-3.078, -1.776, -7.246], [1.538, -9.769, -5.349], [0.0, -7.104, -5.35], [-1.538, -4.441, -5.348], [-1.538, -9.768, -5.348], [-3.076, -7.104, -5.35], [-4.614, -4.44, -5.349], [-0.0, -1.777, -5.347], [-3.076, -1.777, -5.346], [-3.076, -8.88, -4.73], [1.538, -6.217, -4.73], [0.0, -3.553, -4.728], [0.0, -8.88, -4.73], [-1.538, -6.217, -4.729], [-3.076, -3.553, -4.728], [-4.614, -0.888, -4.728], [-1.538, -0.888, -4.728], [-3.076, -8.879, -2.836], [1.538, -6.215, -2.836], [0.0, -3.552, -2.836], [0.0, -8.879, -2.836], [-1.538, -6.215, -2.836], [-3.076, -3.552, -2.836], [-4.614, -0.888, -2.836], [-1.538, -0.888, -2.836], [-1.538, -7.991, -2.205], [-3.076, -5.327, -2.205], [-4.614, -2.664, -2.205], [1.538, -7.991, -2.205], [0.0, -5.327, -2.205], [-1.538, -2.664, -2.205], [-3.076, 0.0, -2.205], [0.0, 0.0, -2.205], [-1.538, -7.991, -0.312], [-3.076, -5.327, -0.312], [-4.614, -2.664, -0.312], [1.538, -7.991, -0.312], [0.0, -5.327, -0.312], [-1.538, -2.664, -0.312], [-3.076, 0.0, -0.312], [0.0, 0.0, -0.312], [-3.076, -8.879, 0.312], [1.538, -6.215, 0.312], [0.0, -3.552, 0.312], [0.0, -8.879, 0.312], [-1.538, -6.215, 0.312], [-3.076, -3.552, 0.312], [-4.614, -0.888, 0.312], [-1.538, -0.888, 0.312], [-3.076, -8.879, 2.199], [1.538, -6.215, 2.199], [0.0, -3.552, 2.199], [0.0, -8.879, 2.199], [-1.538, -6.215, 2.199], [-3.076, -3.552, 2.199], [-4.614, -0.888, 2.199], [-1.538, -0.888, 2.199], [1.538, -9.767, 2.83], [0.0, -7.103, 2.83], [-1.538, -4.44, 2.83], [-1.538, -9.767, 2.83], [-3.076, -7.103, 2.83], [-4.614, -4.44, 2.83], [0.0, -1.776, 2.83], [-3.076, -1.776, 2.83], [1.538, -9.764, 4.73], [-0.0, -7.1, 4.73], [-1.537, -4.437, 4.729], [-1.537, -9.765, 4.73], [-3.075, -7.101, 4.731], [-4.613, -4.438, 4.73], [0.001, -1.774, 4.729], [-3.075, -1.774, 4.729], [-3.076, -8.878, 5.349], [1.538, -6.214, 5.349], [0.0, -3.55, 5.348], [0.0, -8.876, 5.348], [-1.538, -6.212, 5.35], [-3.075, -3.55, 5.348], [-4.612, -0.887, 5.348], [-1.536, -0.886, 5.346], [-1.536, -6.213, 7.246], [1.538, -6.211, 7.246], [-3.075, -3.548, 7.243], [0.001, -3.549, 7.243], [0.002, -8.876, 7.246], [-3.076, -8.877, 7.247], [-4.611, -0.885, 7.244], [-1.535, -0.886, 7.241], [-1.536, -2.659, 7.866], [-3.069, 0.001, 7.866], [-6.151, -0.001, 7.867], [0.0, -5.322, 7.874], [-3.074, -5.323, 7.87], [-1.537, -7.99, 7.869], [1.538, -7.986, 7.872], [-4.614, -2.662, 7.868], [-0.003, -5.317, 9.782], [-3.075, -5.322, 9.774], [-1.541, -7.992, 9.776], [-1.54, -2.658, 9.767], [1.534, -7.984, 9.781], [-3.068, 0.001, 9.768], [-4.616, -2.665, 9.772], [-6.149, -0.004, 9.774], [-1.535, -0.891, 10.437], [-1.538, -6.211, 10.399], [1.535, -6.201, 10.405], [-3.08, -8.882, 10.391], [-0.004, -8.88, 10.401], [-3.074, -3.544, 10.396], [-0.006, -3.538, 10.418], [-4.601, -0.888, 10.387], [-1.587, -6.397, 13.058], [1.6, -6.146, 13.068], [0.05, -8.977, 13.064], [-3.015, -3.464, 13.062], [-3.2, -9.072, 13.046], [-4.559, -0.854, 13.039], [-0.109, -3.267, 13.105], [-0.127, -5.26, 15.563], [-3.206, -4.562, 16.182], [-0.2, -1.194, 16.22], [-3.263, -1.477, 15.849], [-0.083, -8.4, 16.142], [-3.154, -8.802, 16.066], [-0.139, -3.285, 18.484], [-3.208, -6.771, 18.441], [-0.16, -10.4, 18.561], [-0.134, -6.489, 18.708], [-3.24, -10.185, 18.874], [-3.216, -2.954, 18.811], [-0.17, -1.608, 21.122], [-3.214, -5.011, 21.081], [-0.126, -8.469, 21.079], [-0.138, -4.874, 21.465], [-3.201, -8.325, 21.383], [-3.25, -1.249, 21.516]]}, "structure_relaxed_in_r2scan": {"lattice_angstrom": [[-6.152, 0.0, 0.0], [3.076, -10.655, 0.0], [0.064, -0.474, 39.154]], "species": ["Sn", "Sn", "Sn", "Sn", "Sn", "Sn", "Sn", "Sn", "Sn", "Sn", "Sn", "Sn", "Sn", "Si", "C", "C", "C", "C", "C", "C", "C", "C", "Si", "Si", "Si", "Si", "Si", "Si", "Si", "Si", "C", "C", "C", "C", "C", "C", "C", "C", "Si", "Si", "Si", "Si", "Si", "Si", "Si", "Si", "C", "C", "C", "C", "C", "C", "C", "C", "Si", "Si", "Si", "Si", "Si", "Si", "Si", "Si", "C", "C", "C", "C", "C", "C", "C", "C", "Si", "Si", "Si", "Si", "Si", "Si", "Si", "Si", "C", "C", "C", "C", "C", "C", "C", "C", "Si", "Si", "Si", "Si", "Si", "Si", "Si", "Si", "C", "C", "C", "C", "C", "C", "C", "C", "Si", "Si", "Si", "Si", "Si", "Si", "Si", "Si", "C", "C", "C", "C", "C", "C", "C", "C", "Si", "Si", "Si", "Si", "Si", "Si", "Si", "Si", "C", "C", "C", "C", "C", "C", "C", "C", "Si", "Si", "Si", "Si", "Si", "Si", "Si", "Si", "C", "C", "C", "C", "C", "C", "C", "C", "Si", "Si", "Si", "Si", "Si", "Si", "Si", "Si", "Sn", "Sn", "Sn", "Sn", "Sn", "Sn", "Sn", "Sn", "Sn", "Sn", "Sn", "Sn", "Sn", "Sn", "Sn", "Sn", "Sn", "Sn", "Sn", "Sn", "Sn", "Sn", "Sn", "Sn", "Sn"], "cartesian_positions_angstrom": [[-4.617, -3.246, -15.8], [-1.5, -2.444, -15.527], [0.119, -6.302, -15.507], [-0.226, -9.499, -15.586], [-3.291, -10.278, -15.762], [-2.921, -5.686, -15.636], [-0.036, -5.242, -12.592], [-3.039, -5.268, -12.578], [-0.032, -0.029, -12.608], [-3.033, -0.051, -12.596], [1.541, -7.97, -12.586], [-1.54, -8.025, -12.564], [-4.601, -2.641, -12.626], [-1.548, -2.667, -12.351], [-1.535, -2.654, -10.433], [1.543, -7.985, -10.353], [-1.536, -7.99, -10.342], [-0.001, -5.323, -10.36], [-3.075, -5.322, -10.353], [-3.072, 0.006, -10.359], [-6.148, 0.003, -10.362], [-4.61, -2.654, -10.372], [1.538, -6.216, -9.773], [-1.536, -6.219, -9.768], [-3.074, -8.875, -9.768], [0.004, -8.873, -9.769], [-4.61, -0.882, -9.776], [-1.534, -0.878, -9.777], [0.008, -3.546, -9.784], [-3.078, -3.546, -9.782], [1.536, -6.212, -7.873], [-1.538, -6.214, -7.869], [0.001, -8.88, -7.868], [-3.078, -8.882, -7.867], [-1.538, -0.892, -7.879], [-3.072, -3.546, -7.882], [-4.613, -0.887, -7.874], [-0.004, -3.547, -7.884], [-3.078, -7.105, -7.247], [0.0, -7.105, -7.245], [-1.538, -9.767, -7.245], [1.538, -9.769, -7.246], [-4.614, -4.438, -7.255], [-1.538, -4.44, -7.25], [0.001, -1.775, -7.25], [-3.076, -1.775, -7.249], [1.538, -9.772, -5.347], [-0.0, -7.106, -5.347], [-1.538, -4.441, -5.35], [-1.538, -9.77, -5.347], [-3.076, -7.106, -5.348], [-4.614, -4.439, -5.353], [0.0, -1.778, -5.35], [-3.076, -1.778, -5.349], [-3.076, -8.881, -4.728], [1.538, -6.216, -4.729], [-0.0, -3.552, -4.729], [0.0, -8.881, -4.728], [-1.538, -6.216, -4.728], [-3.076, -3.552, -4.729], [-4.614, -0.889, -4.728], [-1.538, -0.89, -4.728], [-3.076, -8.879, -2.836], [1.538, -6.215, -2.836], [0.0, -3.552, -2.836], [0.0, -8.879, -2.836], [-1.538, -6.215, -2.836], [-3.076, -3.552, -2.836], [-4.614, -0.888, -2.836], [-1.538, -0.888, -2.836], [-1.538, -7.991, -2.205], [-3.076, -5.327, -2.205], [-4.614, -2.664, -2.205], [1.538, -7.991, -2.205], [0.0, -5.327, -2.205], [-1.538, -2.664, -2.205], [-3.076, 0.0, -2.205], [0.0, 0.0, -2.205], [-1.538, -7.991, -0.312], [-3.076, -5.327, -0.312], [-4.614, -2.664, -0.312], [1.538, -7.991, -0.312], [0.0, -5.327, -0.312], [-1.538, -2.664, -0.312], [-3.076, 0.0, -0.312], [0.0, 0.0, -0.312], [-3.076, -8.879, 0.312], [1.538, -6.215, 0.312], [0.0, -3.552, 0.312], [0.0, -8.879, 0.312], [-1.538, -6.215, 0.312], [-3.076, -3.552, 0.312], [-4.614, -0.888, 0.312], [-1.538, -0.888, 0.312], [-3.076, -8.879, 2.199], [1.538, -6.215, 2.199], [0.0, -3.552, 2.199], [0.0, -8.879, 2.199], [-1.538, -6.215, 2.199], [-3.076, -3.552, 2.199], [-4.614, -0.888, 2.199], [-1.538, -0.888, 2.199], [1.538, -9.767, 2.83], [0.0, -7.103, 2.83], [-1.538, -4.44, 2.83], [-1.538, -9.767, 2.83], [-3.076, -7.103, 2.83], [-4.614, -4.44, 2.83], [0.0, -1.776, 2.83], [-3.076, -1.776, 2.83], [1.545, -9.77, 4.729], [0.005, -7.11, 4.732], [-1.533, -4.447, 4.727], [-1.531, -9.771, 4.73], [-3.07, -7.109, 4.734], [-4.61, -4.448, 4.723], [0.009, -1.78, 4.728], [-3.067, -1.782, 4.727], [-3.068, -8.884, 5.355], [1.542, -6.22, 5.353], [0.008, -3.558, 5.343], [0.008, -8.885, 5.353], [-1.53, -6.22, 5.355], [-3.073, -3.56, 5.341], [-4.603, -0.892, 5.35], [-1.528, -0.891, 5.347], [-1.523, -6.222, 7.255], [1.546, -6.222, 7.253], [-3.072, -3.565, 7.228], [0.013, -3.56, 7.233], [0.016, -8.888, 7.249], [-3.06, -8.888, 7.253], [-4.59, -0.893, 7.246], [-1.516, -0.896, 7.238], [-1.533, -2.679, 7.84], [-3.044, -0.009, 7.878], [-6.129, -0.011, 7.878], [0.012, -5.324, 7.882], [-3.064, -5.335, 7.871], [-1.519, -8.001, 7.884], [1.553, -7.999, 7.88], [-4.602, -2.67, 7.86], [0.016, -5.312, 9.809], [-3.061, -5.343, 9.779], [-1.511, -8.004, 9.794], [-1.545, -2.692, 9.715], [1.561, -7.999, 9.784], [-3.016, -0.013, 9.787], [-4.603, -2.668, 9.764], [-6.112, -0.021, 9.789], [-1.486, -0.946, 10.414], [-1.517, -6.223, 10.408], [1.552, -6.224, 10.405], [-3.056, -8.899, 10.417], [0.034, -8.897, 10.427], [-3.076, -3.566, 10.38], [-0.003, -3.513, 10.409], [-4.553, -0.897, 10.394], [-1.564, -6.323, 13.066], [1.594, -6.235, 13.047], [0.09, -8.933, 13.101], [-3.225, -3.6, 13.078], [-3.095, -9.012, 13.092], [-4.307, -0.893, 13.049], [-0.725, -2.203, 12.745], [0.019, -5.532, 15.432], [-2.762, -3.946, 16.162], [-0.634, -1.614, 15.787], [-3.744, -1.125, 16.087], [-0.089, -8.484, 16.226], [-3.235, -9.196, 16.171], [-0.11, -3.325, 18.247], [-3.082, -6.603, 17.709], [-0.243, -10.235, 18.725], [-0.072, -6.413, 18.683], [-3.396, -9.881, 19.042], [-3.252, -2.75, 18.954], [-0.446, -1.704, 20.726], [-3.53, -5.361, 20.426], [-0.27, -8.357, 21.002], [-0.519, -4.88, 21.373], [-3.318, -8.372, 21.52], [-3.564, -1.494, 21.652]]}}, {"contact_face": "(110)", "contact_strains_percent": [3.4, -4.4], "area_angstrom2": 65.5, "formula": "C72Si72Sn38", "electron_barrier_eV": 1.14, "hole_barrier_eV": 1.99, "interface_energy_J_per_m2": 1.71, "rough_electron_barrier_at_the_opposite_face_eV": 2.2, "k_mesh": [4, 4, 1], "largest_force_eV_per_angstrom": 0.078, "relaxation_settled": true, "thickest_mixed_layer_angstrom": 0.0, "contact_atoms": 38, "contact_atoms_over_3.6_angstrom_from_the_semiconductors": 24, "structure_from_the_learned_potential": {"lattice_angstrom": [[6.152, 0.0, 0.0], [0.0, 10.655, 0.0], [-1.009, 3.734, 39.55]], "species": ["Sn", "Sn", "Sn", "Sn", "Sn", "Sn", "Sn", "Sn", "Sn", "Sn", "Sn", "Sn", "C", "C", "C", "C", "C", "C", "C", "C", "Si", "Si", "Si", "Si", "Si", "Si", "Si", "Si", "C", "C", "C", "C", "C", "C", "C", "C", "Si", "Si", "Si", "Si", "Si", "Si", "Si", "Si", "C", "C", "C", "C", "C", "C", "C", "C", "Si", "Si", "Si", "Si", "Si", "Si", "Si", "Si", "C", "C", "C", "C", "C", "C", "C", "C", "Si", "Si", "Si", "Si", "Si", "Si", "Si", "Si", "C", "C", "C", "C", "C", "C", "C", "C", "Si", "Si", "Si", "Si", "Si", "Si", "Si", "Si", "C", "C", "C", "C", "C", "C", "C", "C", "Si", "Si", "Si", "Si", "Si", "Si", "Si", "Si", "C", "C", "C", "C", "C", "C", "C", "C", "Si", "Si", "Si", "Si", "Si", "Si", "Si", "Si", "C", "C", "C", "C", "C", "C", "C", "C", "Si", "Si", "Si", "Si", "Si", "Si", "Si", "Si", "C", "C", "C", "C", "C", "C", "C", "C", "Si", "Si", "Si", "Si", "Si", "Si", "Si", "Si", "Sn", "Sn", "Sn", "Sn", "Sn", "Sn", "Sn", "Sn", "Sn", "Sn", "Sn", "Sn", "Sn", "Sn", "Sn", "Sn", "Sn", "Sn", "Sn", "Sn", "Sn", "Sn", "Sn", "Sn", "Sn", "Sn"], "cartesian_positions_angstrom": [[6.249, 10.469, -15.936], [3.12, 6.166, -15.759], [1.606, 2.467, -15.654], [5.777, 4.658, -15.697], [0.003, 10.648, -12.636], [4.618, 2.662, -12.619], [4.613, 7.987, -12.623], [3.077, 0.008, -12.616], [1.542, 7.992, -12.617], [3.074, 5.303, -12.61], [0.013, 5.346, -12.61], [1.528, 2.666, -12.591], [4.611, 7.987, -10.377], [3.074, 10.653, -10.375], [4.612, 2.662, -10.375], [1.535, 7.988, -10.373], [-0.002, 10.653, -10.368], [-0.003, 5.325, -10.361], [3.072, 5.324, -10.36], [1.536, 2.66, -10.351], [4.612, 9.763, -9.791], [3.074, 7.103, -9.786], [1.536, 9.765, -9.789], [-0.002, 7.104, -9.784], [4.611, 4.436, -9.783], [3.078, 1.771, -9.782], [-0.006, 1.771, -9.783], [1.535, 4.439, -9.778], [3.075, 7.102, -7.876], [-0.001, 7.102, -7.875], [4.612, 4.437, -7.874], [4.613, 9.765, -7.879], [-0.002, 1.773, -7.874], [3.075, 1.774, -7.875], [1.537, 9.766, -7.878], [1.536, 4.438, -7.872], [-0.001, 8.878, -7.252], [4.613, 6.213, -7.251], [3.075, 8.878, -7.253], [1.537, 6.214, -7.25], [4.613, 0.884, -7.249], [-0.001, 3.549, -7.249], [3.075, 3.549, -7.248], [1.537, 0.886, -7.25], [3.076, 8.878, -5.351], [0.0, 8.878, -5.35], [4.614, 0.886, -5.348], [3.076, 3.551, -5.348], [1.538, 0.887, -5.348], [-0.0, 3.551, -5.348], [4.614, 6.215, -5.349], [1.538, 6.216, -5.348], [4.614, 9.765, -4.73], [1.538, 9.766, -4.73], [0.0, 1.774, -4.729], [4.614, 4.439, -4.729], [3.076, 1.775, -4.729], [1.538, 4.439, -4.729], [-0.0, 7.103, -4.73], [3.076, 7.103, -4.729], [4.614, 9.767, -2.836], [1.538, 9.767, -2.836], [0.0, 1.776, -2.836], [4.614, 4.44, -2.836], [3.076, 1.776, -2.836], [1.538, 4.44, -2.836], [0.0, 7.103, -2.836], [3.076, 7.103, -2.836], [0.0, 0.0, -2.205], [3.076, 0.0, -2.205], [1.538, 2.664, -2.205], [0.0, 5.327, -2.205], [4.614, 2.664, -2.205], [3.076, 5.327, -2.205], [1.538, 7.991, -2.205], [4.614, 7.991, -2.205], [0.0, 0.0, -0.312], [3.076, 0.0, -0.312], [1.538, 2.664, -0.312], [0.0, 5.327, -0.312], [4.614, 2.664, -0.312], [3.076, 5.327, -0.312], [1.538, 7.991, -0.312], [4.614, 7.991, -0.312], [4.614, 9.767, 0.312], [1.538, 9.767, 0.312], [0.0, 1.776, 0.312], [4.614, 4.44, 0.312], [3.076, 1.776, 0.312], [1.538, 4.44, 0.312], [0.0, 7.103, 0.312], [3.076, 7.103, 0.312], [4.614, 9.767, 2.199], [1.538, 9.767, 2.199], [0.0, 1.776, 2.199], [4.614, 4.44, 2.199], [3.076, 1.776, 2.199], [1.538, 4.44, 2.199], [0.0, 7.103, 2.199], [3.076, 7.103, 2.199], [3.076, 8.879, 2.83], [0.0, 8.879, 2.83], [4.614, 0.888, 2.83], [3.076, 3.552, 2.83], [1.538, 0.888, 2.83], [0.0, 3.552, 2.83], [4.614, 6.215, 2.83], [1.538, 6.215, 2.83], [3.077, 8.879, 4.724], [0.001, 8.882, 4.73], [4.614, 0.89, 4.73], [3.076, 3.552, 4.737], [1.541, 0.891, 4.73], [-0.0, 3.556, 4.73], [4.614, 6.214, 4.726], [1.537, 6.214, 4.726], [4.611, 9.769, 5.344], [1.543, 9.769, 5.344], [0.001, 1.781, 5.346], [4.614, 4.441, 5.354], [3.077, 1.774, 5.357], [1.536, 4.441, 5.353], [-0.0, 7.102, 5.341], [3.075, 7.101, 5.338], [3.076, 7.099, 7.226], [-0.001, 7.104, 7.233], [1.548, 9.771, 7.239], [0.002, 1.786, 7.241], [4.613, 9.768, 7.239], [1.534, 4.443, 7.256], [4.614, 4.444, 7.258], [3.077, 1.772, 7.263], [0.004, 10.659, 7.842], [4.611, 7.99, 7.848], [1.54, 7.99, 7.843], [3.071, 5.333, 7.873], [4.614, 2.665, 7.877], [-0.001, 5.34, 7.882], [1.54, 2.667, 7.88], [3.083, 10.648, 7.894], [4.604, 7.986, 9.73], [0.008, 0.011, 9.718], [1.544, 7.986, 9.723], [3.062, 5.333, 9.787], [1.543, 2.667, 9.792], [4.612, 2.664, 9.792], [-0.007, 5.352, 9.806], [3.091, 10.635, 9.841], [0.005, 1.768, 10.378], [4.602, 4.448, 10.389], [4.668, 9.737, 10.423], [3.071, 7.122, 10.384], [6.147, 7.156, 10.413], [1.517, 9.747, 10.38], [1.526, 4.45, 10.423], [3.078, 1.767, 10.439], [6.29, 8.98, 12.61], [6.179, 1.359, 13.013], [4.621, 4.615, 13.022], [1.406, 4.379, 13.091], [3.004, 7.15, 13.089], [3.131, 1.872, 13.098], [4.936, 8.296, 15.137], [1.292, 6.317, 15.555], [2.938, -0.051, 15.516], [0.064, 2.158, 15.838], [3.958, 4.25, 15.858], [0.079, 4.718, 17.771], [1.151, 8.945, 17.345], [2.482, 2.372, 17.516], [3.722, 6.834, 17.559], [5.04, 0.327, 17.725], [3.516, 9.238, 19.582], [4.948, 2.755, 19.72], [0.094, 7.216, 19.732], [1.382, 0.739, 19.812], [2.532, 4.894, 19.633], [1.261, 3.182, 21.649], [2.273, 7.588, 21.874], [3.602, 1.366, 22.135], [4.583, 5.755, 21.71], [-0.379, 9.86, 21.571]]}, "structure_relaxed_in_r2scan": {"lattice_angstrom": [[6.152, 0.0, 0.0], [0.0, 10.655, 0.0], [-0.996, 3.755, 39.5]], "species": ["Sn", "Sn", "Sn", "Sn", "Sn", "Sn", "Sn", "Sn", "Sn", "Sn", "Sn", "Sn", "C", "C", "C", "C", "C", "C", "C", "C", "Si", "Si", "Si", "Si", "Si", "Si", "Si", "Si", "C", "C", "C", "C", "C", "C", "C", "C", "Si", "Si", "Si", "Si", "Si", "Si", "Si", "Si", "C", "C", "C", "C", "C", "C", "C", "C", "Si", "Si", "Si", "Si", "Si", "Si", "Si", "Si", "C", "C", "C", "C", "C", "C", "C", "C", "Si", "Si", "Si", "Si", "Si", "Si", "Si", "Si", "C", "C", "C", "C", "C", "C", "C", "C", "Si", "Si", "Si", "Si", "Si", "Si", "Si", "Si", "C", "C", "C", "C", "C", "C", "C", "C", "Si", "Si", "Si", "Si", "Si", "Si", "Si", "Si", "C", "C", "C", "C", "C", "C", "C", "C", "Si", "Si", "Si", "Si", "Si", "Si", "Si", "Si", "C", "C", "C", "C", "C", "C", "C", "C", "Si", "Si", "Si", "Si", "Si", "Si", "Si", "Si", "C", "C", "C", "C", "C", "C", "C", "C", "Si", "Si", "Si", "Si", "Si", "Si", "Si", "Si", "Sn", "Sn", "Sn", "Sn", "Sn", "Sn", "Sn", "Sn", "Sn", "Sn", "Sn", "Sn", "Sn", "Sn", "Sn", "Sn", "Sn", "Sn", "Sn", "Sn", "Sn", "Sn", "Sn", "Sn", "Sn", "Sn"], "cartesian_positions_angstrom": [[6.237, 10.508, -15.903], [3.048, 6.084, -15.81], [1.657, 2.464, -15.642], [5.794, 4.664, -15.709], [0.009, 10.644, -12.648], [4.616, 2.668, -12.592], [4.609, 8.008, -12.596], [3.076, 0.02, -12.603], [1.543, 7.999, -12.589], [3.077, 5.326, -12.642], [0.015, 5.352, -12.613], [1.534, 2.666, -12.571], [4.612, 7.997, -10.367], [3.076, 10.662, -10.37], [4.613, 2.67, -10.363], [1.538, 7.998, -10.362], [-0.002, 10.659, -10.377], [-0.0, 5.335, -10.367], [3.076, 5.336, -10.376], [1.538, 2.668, -10.345], [4.612, 9.771, -9.78], [3.075, 7.109, -9.778], [1.537, 9.772, -9.78], [-0.001, 7.111, -9.775], [4.612, 4.444, -9.78], [3.081, 1.776, -9.77], [-0.006, 1.775, -9.775], [1.54, 4.449, -9.775], [3.076, 7.101, -7.876], [-0.001, 7.102, -7.875], [4.613, 4.439, -7.877], [4.614, 9.766, -7.878], [-0.001, 1.772, -7.875], [3.076, 1.774, -7.871], [1.537, 9.766, -7.878], [1.539, 4.44, -7.875], [-0.0, 8.877, -7.251], [4.613, 6.214, -7.251], [3.075, 8.877, -7.252], [1.538, 6.215, -7.25], [4.613, 0.884, -7.248], [-0.001, 3.549, -7.253], [3.076, 3.549, -7.25], [1.538, 0.884, -7.249], [3.076, 8.875, -5.35], [-0.0, 8.876, -5.35], [4.614, 0.885, -5.348], [3.076, 3.549, -5.35], [1.538, 0.885, -5.348], [-0.0, 3.549, -5.351], [4.614, 6.212, -5.35], [1.537, 6.212, -5.35], [4.613, 9.765, -4.73], [1.538, 9.765, -4.73], [0.0, 1.774, -4.73], [4.614, 4.438, -4.73], [3.076, 1.774, -4.73], [1.538, 4.438, -4.73], [-0.0, 7.101, -4.73], [3.076, 7.101, -4.73], [4.614, 9.767, -2.836], [1.538, 9.767, -2.836], [0.0, 1.776, -2.836], [4.614, 4.44, -2.836], [3.076, 1.776, -2.836], [1.538, 4.44, -2.836], [0.0, 7.103, -2.836], [3.076, 7.103, -2.836], [0.0, 0.0, -2.205], [3.076, 0.0, -2.205], [1.538, 2.664, -2.205], [0.0, 5.327, -2.205], [4.614, 2.664, -2.205], [3.076, 5.327, -2.205], [1.538, 7.991, -2.205], [4.614, 7.991, -2.205], [0.0, 0.0, -0.312], [3.076, 0.0, -0.312], [1.538, 2.664, -0.312], [0.0, 5.327, -0.312], [4.614, 2.664, -0.312], [3.076, 5.327, -0.312], [1.538, 7.991, -0.312], [4.614, 7.991, -0.312], [4.614, 9.767, 0.312], [1.538, 9.767, 0.312], [0.0, 1.776, 0.312], [4.614, 4.44, 0.312], [3.076, 1.776, 0.312], [1.538, 4.44, 0.312], [0.0, 7.103, 0.312], [3.076, 7.103, 0.312], [4.614, 9.767, 2.199], [1.538, 9.767, 2.199], [0.0, 1.776, 2.199], [4.614, 4.44, 2.199], [3.076, 1.776, 2.199], [1.538, 4.44, 2.199], [0.0, 7.103, 2.199], [3.076, 7.103, 2.199], [3.076, 8.879, 2.83], [0.0, 8.879, 2.83], [4.614, 0.888, 2.83], [3.076, 3.552, 2.83], [1.538, 0.888, 2.83], [0.0, 3.552, 2.83], [4.614, 6.215, 2.83], [1.538, 6.215, 2.83], [3.077, 8.877, 4.727], [0.001, 8.879, 4.731], [4.614, 0.887, 4.732], [3.076, 3.549, 4.74], [1.539, 0.888, 4.732], [-0.0, 3.552, 4.733], [4.614, 6.211, 4.727], [1.537, 6.212, 4.726], [4.612, 9.768, 5.349], [1.542, 9.768, 5.348], [-0.0, 1.779, 5.351], [4.614, 4.44, 5.358], [3.077, 1.772, 5.36], [1.536, 4.441, 5.356], [-0.001, 7.101, 5.343], [3.075, 7.099, 5.341], [3.074, 7.098, 7.226], [-0.002, 7.104, 7.232], [1.545, 9.77, 7.242], [0.001, 1.783, 7.245], [4.613, 9.768, 7.244], [1.535, 4.443, 7.259], [4.615, 4.443, 7.263], [3.078, 1.769, 7.266], [0.004, 10.658, 7.854], [4.608, 7.988, 7.855], [1.54, 7.989, 7.849], [3.073, 5.335, 7.879], [4.615, 2.664, 7.883], [0.0, 5.344, 7.888], [1.54, 2.666, 7.883], [3.081, 10.645, 7.901], [4.604, 7.988, 9.739], [0.01, 0.008, 9.736], [1.541, 7.988, 9.733], [3.068, 5.342, 9.798], [1.545, 2.669, 9.794], [4.614, 2.666, 9.8], [-0.002, 5.356, 9.814], [3.088, 10.635, 9.857], [0.009, 1.765, 10.383], [4.611, 4.452, 10.398], [4.665, 9.737, 10.441], [3.07, 7.133, 10.388], [6.149, 7.159, 10.426], [1.516, 9.739, 10.398], [1.53, 4.45, 10.422], [3.076, 1.769, 10.437], [6.224, 8.983, 12.588], [6.181, 1.501, 13.035], [4.621, 4.582, 13.032], [1.463, 4.367, 13.087], [3.04, 7.132, 13.094], [3.174, 1.766, 13.086], [4.976, 8.319, 15.127], [1.268, 6.327, 15.482], [2.866, -0.093, 15.45], [0.044, 2.214, 15.876], [3.914, 4.266, 15.856], [0.067, 4.73, 17.806], [1.182, 8.914, 17.354], [2.478, 2.308, 17.505], [3.722, 6.844, 17.536], [4.996, 0.314, 17.665], [3.552, 9.178, 19.542], [4.94, 2.692, 19.694], [0.117, 7.209, 19.648], [1.444, 0.69, 19.836], [2.55, 4.883, 19.577], [1.218, 3.165, 21.567], [2.297, 7.543, 21.822], [3.577, 1.435, 22.186], [4.62, 5.794, 21.674], [-0.492, 10.0, 21.534]]}}], "run_times": ["structure search with the learned potential PET-MAD, 2 runs (182 to 183 atoms): 1,044 to 1,131 s each on 16 vCPUs (AMD EPYC).", "r²SCAN relaxation in our DFT code, 2 runs (182 to 183 atoms): 100 to 312 s each on 16 vCPUs (AMD EPYC).", "r²SCAN single point in our DFT code (183 atoms): 429 s on 16 vCPUs (AMD EPYC).", "r²SCAN single point in our DFT code (182 atoms): 171 s on 16 vCPUs (AMD EPYC)."]}